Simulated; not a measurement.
{"formula": "SrPd6Al4", "space_group": "P-6m2", "property": "optical response and colour of a metal", "method": {"name": "r²SCAN", "program": "dft", "known_error": "In our tests on 21 metals, its reflectance near 633 nm missed the measured one by 4 percentage points in the median, but by 19 to 28 in copper, TiN and AuAl₂, and in an earlier test by 38 in VN."}, "notes": ["The spectrum is that of independent particles, without local fields or spin–orbit coupling. The free electrons' damping isn't calculated, but taken as 0.1 eV. The transitions between bands are smeared by 0.1 eV, and their lifetimes, which would smooth peaks and dips, are left out.", "A reflectance is a flat surface's at normal incidence, and the colour is that of its mirror reflection in daylight. They and ε are means over polarisations. The film is free-standing and has that mean ε, and the sunlight is AM1.5G. The sphere is far smaller than the wavelength, and a value for a range is a mean over photon energy.", "The lowest plasmon is taken as the first energy at which ε₁ rises through zero with an ε₂ under 2, or under 5 if that zero is sharp. The strongest peak of energy loss can lie far higher. Over 8 eV ε₁ often grazes zero, so the plasmon can be many eV wide, and another zero could have counted. Its energy hasn't been tested against measurement."], "values": {"unscreened_plasma_energy_of_free_electrons_eV": 3.95, "least_unscreened_plasma_energy_over_polarisations_eV": 3.87, "polarisation_of_plasmon_and_onset": "none, as they are those of the mean ε", "lowest_plasmon_eV": 15.54, "interband_onset_eV": null, "reflectance_percent": {"450 nm": 49, "550 nm": 53, "633 nm": 58, "650 nm": 60}, "permittivity_at_633_nm": {"ε1": -5.9, "ε2": 13}, "interband_ε2": {"0.5 eV": 107, "0.75 eV": 46, "1 eV": 32, "1.25 eV": 26, "1.5 eV": 23, "2 eV": 12, "3 eV": 10, "5 eV": 5.1}, "plasmonic_quality_−ε1/ε2_at_633_nm": 0.47, "colour_CIELAB": {"L*": 78, "a*": 1, "b*": 4, "C*": 4}, "sunlight_absorbed_by_an_opaque_piece_percent": 38, "daylight_through_a_10_nm_film_percent": 32, "width_of_hyperbolic_range_eV": 0.0, "absorption_of_a_small_sphere_in_water_um2_per_um3": {"400 to 700 nm": 22, "700 to 1350 nm": 5.4}, "mean_interband_ε2_from_800_to_2500_nm": 41}, "structure": {"cell": {"a": 7.301, "c": 3.953}, "sites": [["Sr", "1a", 0, 0, 0], ["Pd", "3j", 0.5323, 0.4677, 0], ["Pd", "3k", 0.2013, 0.7987, 0.5], ["Al", "1c", "1/3", "2/3", 0], ["Al", "3k", 0.7953, 0.2047, 0.5]], "relaxed_in": "r²SCAN", "starting_structure": "a calculated one from the Alexandria database"}, "ground_state": {"method": "r²SCAN", "program": "dft", "energy_above_hull_meV_per_atom": 31, "magnetic_order": "none"}, "notes_on_the_results": {"notes": ["The free electrons' plasma energy is 3.95 eV (3.9 across c and 4.1 along c). The mean ε₁ first rises through zero at 6.88 eV, but with an ε₂ of 3.6 that is too damped to count as a plasmon. With such a loss a zero counts only if its width is under a fifth of its energy, and this one's width is more than that energy. The lowest zero that is sharp, or has little loss, is the plasmon at 15.54 eV.", "The mean ε₂ of the transitions between bands is already over 1 at 0.3 eV, the lowest energy that is looked at, so no onset is given. A clear window, in which it stays under 1 just above the plasmon, is looked for only where the plasmon lies under 5 eV.", "The absorption of a small sphere of it in water has no strong, clear peak between 0.5 and 5 eV, but rises to 75 μm² per μm³ by 5 eV. The sphere's plasmon needs ε₁ near −3.5 and a small ε₂.", "From 5.19 eV to 5.64 eV, ε₁ is negative for one polarisation and positive for another, and that is the widest of several such stretches. But to count as hyperbolic it has to be larger in size than ε₂ in both, and no such range is 0.05 eV wide. Within that stretch it comes nearest at 5.32 eV, where ε is −0.29 + 5.1i across c and 0.28 + 4.7i along c."]}, "run_times": {"this_property": ["r²SCAN single point with independent-particle optics (11 atoms, 396 k-points, 90 empty bands, k·p interpolation between the k-points): 26 min on 4 vCPUs (AMD EPYC)."]}}